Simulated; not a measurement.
{"formula": "Sr4Cu2WMoO12", "space_group": "P4/m", "property": "magnetic ground state among collinear orders", "method": {"name": "r²SCAN+U (U = 3 eV on Cu, 3 eV on W and 2.7 eV on Mo)", "program": "dft", "known_error": "It can choose the wrong order, or give one to a crystal that really has none, and on three antiferromagnets of divalent Cu in our tests, r²SCAN with a U made the strongest coupling 1.3 to 1.9 times the measured one. Its competing phases and elements may have used any of our builds. Put on one zero, their energies agreed within 0.13 meV per atom in nine of ten, but about one magnetic run in fifty ended in another state."}, "notes": ["The moments are spins alone, and a site's is that within a sphere whose radius is about 0.4 of its atom's shortest bond.", "A label such as Cu1 counts that element's sites, in the structure's order.", "The values with spin–orbit coupling rest on a further run, with no atom moved and the spins started along c. All the others leave it out.", "In our tests on ten oxides and oxychlorides of divalent Cu, the gap in r²SCAN with a U missed measured ones by 0.4 eV on average, and was from 1.0 too narrow to 0.4 too wide."], "caution": "Some of these results are doubtful; see the notes after them.", "values": {"magnetic_order": "antiferromagnetic", "kind_of_order_is_decided_in_this_method": true, "net_moment_μB_per_formula_unit": 0.0, "site_moments_μB": {"Cu1": [0.72, -0.72], "Cu2": [0.73, -0.73], "O3": [0.05, -0.05], "O4": [0.05, -0.05]}, "with_spin_orbit": {"sizes_of_spin_moments_μB": {"Cu": 0.72}}, "without_it_on_the_same_k_points": {"sizes_of_spin_moments_μB": {"Cu": 0.72}}, "list_of_orders": [{"order": "the ground state's order (spins opposed in half of the Cu1–Cu1 pairs at 5.40 Å, half of the Cu2–Cu2 pairs at 5.40 Å and half of the Cu1–Cu2 pairs at 5.71 Å)", "energy_meV_per_magnetic_atom": -18.2}, {"order": "spins opposed in all of the Cu1–Cu1 pairs at 5.40 Å, all of the Cu2–Cu2 pairs at 5.40 Å and half of the Cu1–Cu2 pairs at 5.71 Å", "energy_meV_per_magnetic_atom": -6.0}, {"order": "spins opposed in all of the Cu1–Cu1 pairs at 5.40 Å, none of the Cu2–Cu2 pairs at 5.40 Å and half of the Cu1–Cu2 pairs at 5.71 Å", "energy_meV_per_magnetic_atom": -3.8}, {"order": "parallel spins", "energy_meV_per_magnetic_atom": 0}]}, "structure": {"cell": {"a": 5.404, "c": 8.489}, "sites": [["Sr", "4i", 0, 0.5, 0.2488], ["Cu", "1a", 0, 0, 0], ["Cu", "1d", 0.5, 0.5, 0.5], ["W", "1b", 0, 0, 0.5], ["Mo", "1c", 0.5, 0.5, 0], ["O", "2g", 0, 0, 0.2739], ["O", "2h", 0.5, 0.5, 0.2253], ["O", "4j", 0.2079, 0.2998, 0], ["O", "4k", 0.1987, 0.7064, 0.5]], "relaxed_in": "r²SCAN+U (U = 3 eV on Cu, 3 eV on W and 2.7 eV on Mo)", "starting_structure": "a calculated one from the Alexandria database"}, "ground_state": {"method": "r²SCAN+U", "program": "dft", "energy_above_hull_meV_per_atom": 25}, "notes_on_the_results": {"notes": ["By their coarse meshes of k-points, the list's energies can be several meV off.", "Spins are opposed in half of the Cu1–Cu1 pairs at 5.40 Å and in half of the Cu2–Cu2 pairs at 5.40 Å. The spins form (100) layers 2.7 Å apart, two up and two down.", "This is the lowest state found from seven collinear starts. The list's distances and energies, per Cu, are from rougher runs with fewer k-points, on the structure relaxed from parallel spins. With the full k-points, and relaxed only where that promised a gain, this state lies 18.2 meV per Cu below parallel spins. Relaxing this order promised next to no gain, so its structure is the one to which the parallel start relaxed. The list leaves out further states, from 0.0 up.", "The electrons with a U may settle in several states, and this is the lowest that a search found in this cell."]}}